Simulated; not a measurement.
{"formula": "Zr4MoC5", "space_group": "R-3m", "property": "electric field gradients and quadrupole couplings", "method": {"name": "r²SCAN", "program": "dft", "known_error": "In our tests on 74 crystals, 83 quadrupole couplings of various elements lay typically 10% from the measured ones, and within 25% four times in five, though small ones can be far off."}, "notes": ["The gradients are for atoms at rest. Vzz is the tensor's principal value of largest size. A coupling is the size of eQVzz/h, for the isotope's tabulated quadrupole moment Q (Stone, IAEA, INDC(NDS)-0833, 2021). A site's number counts its element's sites in the structure's order."], "caution": "Some of these results are doubtful; see the notes after them.", "structure": {"cell": {"a": 3.277, "c": 40.106}, "sites": [["Zr", "6c", 0, 0, 0.2008], ["Zr", "6c", 0, 0, 0.3974], ["Mo", "3a", 0, 0, 0], ["C", "3b", 0, 0, 0.5], ["C", "6c", 0, 0, 0.0981], ["C", "6c", 0, 0, 0.3036]], "relaxed_in": "r²SCAN", "starting_structure": "a calculated one from the Materials Project"}, "values": {"sites": {"Zr1": {"Vzz_1e21_V_per_m2": -0.43, "asymmetry": 0.0, "isotope": "91Zr", "quadrupole_coupling_size_MHz": 1.84, "highest_NQR_line_MHz": 0.552}, "Zr2": {"Vzz_1e21_V_per_m2": 1.4, "asymmetry": 0.0, "isotope": "91Zr", "quadrupole_coupling_size_MHz": 5.97, "highest_NQR_line_MHz": 1.79}, "Mo": {"Vzz_1e21_V_per_m2": -8.11, "asymmetry": 0.0, "Vzz_axis": "along c", "isotope": "95Mo", "quadrupole_coupling_size_MHz": 4.32, "highest_NQR_line_MHz": 1.29}, "C1": {"Vzz_1e21_V_per_m2": -0.06, "asymmetry": 0.0}, "C2": {"Vzz_1e21_V_per_m2": 0.01}, "C3": {"Vzz_1e21_V_per_m2": -0.55, "asymmetry": 0.0}}}, "ground_state": {"method": "r²SCAN", "program": "dft", "energy_above_hull_meV_per_atom": 53, "magnetic_order": "none"}, "notes_on_the_results": {"notes": ["By Löwdin's projections, Mo's d orbitals hold 4.85 electrons, and dxy + dx²−y² − (dxz + dyz)/2 − dz² is −0.23, with z along the axis of Vzz. These counts move charge from anions to cations, so they compare only between sites with like neighbours, and to about 0.03 electron. A positive imbalance makes Vzz more positive, but uneven p orbitals, which aren't counted, often outweigh it.", "At Zr1, Zr2, C1, C2 and C3, a coarser mesh of k-points may change the gradient by up to a quarter, or by 0.04 × 10²¹ V/m² where it is small.", "At C2 the asymmetry comes out as 0.00. Only Vzz is given as a value, and it shows only that the gradient is near zero, since in a metal so small a one may be mostly the k-mesh's noise."]}, "run_times": {"this_property": ["r²SCAN single point with electric field gradients, 2 runs (10 atoms): 7 s (3,125 k-points) and 7 s (1,600 k-points) on 16 vCPUs (AMD EPYC).", "r²SCAN single point (10 atoms, 675 k-points): 13 s on 4 vCPUs (AMD EPYC).", "Together these used 4.6 vCPU-minutes."]}}